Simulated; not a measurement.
{"formula": "Ti2Rh5ZnB2", "space_group": "P4/mbm", "property": "magnetic ground state among collinear orders", "method": {"name": "r²SCAN", "program": "dft", "known_error": "On metals with no moment on V to Ni or in an f shell in our tests, it told rightly whether a magnet has a net moment or is an antiferromagnet in 4 of 7, gave moments to 7 of 18 that have no magnetic order, and made weak magnets' moments several times too large. Its competing phases and elements may have used any of our builds. Put on one zero, their energies agreed within 0.13 meV per atom in nine of ten, but about one magnetic run in fifty ended in another state."}, "notes": ["The moments are spins alone, and a site's is that within a sphere whose radius is about 0.4 of its atom's shortest bond."], "caution": "Some of these results are doubtful; see the notes after them.", "values": {"magnetic_order": "antiferromagnetic", "kind_of_order_is_decided_in_this_method": false, "net_moment_μB_per_formula_unit": 0.0, "site_moments_μB": {"Ti": [0.26, -0.26]}, "list_of_orders": [{"order": "the ground state's order (spins opposed in all of the Ti–Ti pairs at 4.52 Å, half at 4.76 Å and none at 6.73 Å)", "energy_meV_per_magnetic_atom": -8.3}, {"order": "spins opposed in all of the Ti–Ti pairs at 4.52 Å, half at 4.76 Å and all at 6.73 Å", "energy_meV_per_magnetic_atom": -5.2}, {"order": "spins opposed in half of the Ti–Ti pairs at 4.52 Å, half at 4.76 Å and half at 6.73 Å", "energy_meV_per_magnetic_atom": -3.4}, {"order": "spins opposed in none of the Ti–Ti pairs at 4.52 Å, all at 4.76 Å and none at 6.73 Å", "energy_meV_per_magnetic_atom": -3.0}, {"order": "parallel spins", "energy_meV_per_magnetic_atom": 0}]}, "structure": {"cell": {"a": 9.127, "c": 2.997}, "sites": [["Ti", "4g", 0.1753, 0.6753, 0], ["Rh", "2c", 0, 0.5, 0.5], ["Rh", "8j", 0.0718, 0.2154, 0.5], ["Zn", "2a", 0, 0, 0], ["B", "4g", 0.3734, 0.8734, 0]], "relaxed_in": "r²SCAN", "starting_structure": "a calculated one from the Alexandria database"}, "ground_state": {"method": "r²SCAN", "program": "dft", "energy_above_hull_meV_per_atom": 11}, "notes_on_the_results": {"notes": ["By their coarse meshes of k-points, the list's energies can be several meV off.", "The magnetic order is undecided, since the lowest states are too close to rank with confidence. One of them has a net moment of 0.3 μB per formula unit, and the values are for another. Spins are parallel out to 3.00 Å, and opposed in all of the Ti–Ti pairs at 4.52 Å and in half at 4.76 Å. DFT often gives a metal weak moments that the real one lacks, so this one's may not be real.", "This is the lowest state found from 12 collinear starts. The list's distances and energies, per Ti, are from rougher runs with fewer k-points, on the structure relaxed from parallel spins. With the two compared states relaxed and with the full k-points, this state lies 7.5 meV per Ti below parallel spins. The list leaves out further states, from −2.3 up."]}}